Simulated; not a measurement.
{"material": "monolayer HfSe₂ on ZrN(100)", "family": "contacts to monolayer semiconductors", "design": {"channel": "HfSe2", "contact": "ZrN", "face": null}, "system": "monolayer HfSe₂ on ZrN(100)", "channel": "HfSe₂", "contact": "ZrN", "contact_structure": "rock salt", "contact_face": "(100)", "method": "One unstrained sheet on a slab of the contact, relaxed in r²SCAN+rVV10 by our DFT code, with 0.1 eV of Gaussian smearing, from a structure that the learned potential PET-MAD had chosen and relaxed. The free sheet's HSE06 band edges, with spin–orbit shifts from r²SCAN in VASP, are placed by the electrostatic potential at the sheet's innermost atoms. The values are the cells' weighted mean.", "check_against_measurements": {"summary": "Against published spectra of 18 monolayers on clean conductors (such as those of Bruix et al.), hole barriers were 0.20 eV off (root mean square, and 0.64 at worst), and the change from one channel to another 0.13 eV off, while three monolayer transistors' electron barriers (Xing et al. and Liu et al.) were 0.16 to 0.63 eV under the calculated ones. The change from one contact to another is much less sure: in those spectra it was 0.23 eV off, no better than predicting no change (0.20), and in devices, mostly of thicker flakes that were calculated as one sheet, it was 0.34 eV off against 0.42, a gain that rests on one laboratory's series, with only 5 of 14 large calculated changes measured at half their size or more. One more measured contact gave no result, as its relaxation didn't settle. A later comparison, with one spectrum each of MoSSe, WSSe, PtTe₂, phosphorene, arsenene and PbI₂ (such as that of Sakano et al.), was worse: their hole barriers were 0.38 eV off (0.73 for phosphorene), and a change of channel 0.41 eV, against 0.73 for predicting none. Beyond those, only the dichalcogenides of Mo and W, PtSe₂, InSe and GaSe were compared. The other properties, the metallic compounds and most of the other contacts weren't.", "properties": {"electron barrier": {"bar": "missed, with an error of 0.23 eV in a change of contact in spectra, against 0.20 for predicting no change, though it met the bar in devices and, over all the spectra, for a change of channel", "least_change_taken_as_resolved": "0.45 eV"}, "hole barrier": {"bar": "missed, with an error of 0.23 eV in a change of contact in spectra, against 0.20 for predicting no change, though it met the bar in devices and, over all the spectra, for a change of channel", "least_change_taken_as_resolved": "0.45 eV"}}, "failed": {"a barrier's change between two contacts, against spectra": "an error in a change of 0.23 eV, against a bar of 0.40 and 0.20 for predicting no change, though it beat that against devices"}}, "limits": "This is an ideal, clean and static contact to an undoped sheet, unlike a metal that is evaporated straight onto one. The free sheet's edges are moved rigidly, which leaves out the contact's screening of the gap and the mixing of their states. Barriers read from transistors can be far lower. Only pure Fe, Co and Ni have spin, and no charge density wave is looked for, though a contact's free top layer can relax into one. The sheet can shift one thin slab's work function by up to about 0.3 eV.", "caution": "Some of these results are doubtful; see the notes after them.", "definitions": "The electron barrier is the sheet's conduction edge less the Fermi level, and the hole barrier the Fermi level less its valence edge. The spacing is between the two facing planes of atoms. The work of separation parts the two without letting either relax.", "free_sheet": {"structure": "1T", "lattice_A": [3.754, 3.754], "ionisation_energy_eV": 5.908, "electron_affinity_eV": 4.772}, "values": {"electron_barrier_eV": 0.135, "hole_barrier_eV": 1.001, "work_function_of_slab_underside_eV": 2.203, "vacuum_level_change_on_adding_sheet_eV": 2.54, "rigid_work_of_separation_J_per_m2": 1.478, "spacing_between_outer_planes_A": 2.819}, "cells": [{"contact_thickness": "4 planes", "contact_strains": [0.0151, 0.0046], "area_A2": 85.45, "weight": 0.5, "values": {"electron_barrier_eV": 0.129, "hole_barrier_eV": 1.007, "work_function_of_slab_underside_eV": 2.162, "vacuum_level_change_on_adding_sheet_eV": 2.57, "rigid_work_of_separation_J_per_m2": 1.546, "spacing_between_outer_planes_A": 2.807}, "largest_force_eV_per_A": 0.009, "structure_from_learned_potential": {"cell_A": [[-0.0, 6.503, 0.0], [-13.141, -3.251, 0.0], [0.0, 0.0, 26.932]], "symbols": ["Hf", "Se", "Se", "Hf", "Se", "Se", "Hf", "Se", "Se", "Hf", "Se", "Se", "Hf", "Se", "Se", "Hf", "Se", "Se", "Hf", "Se", "Se", "Zr", "Zr", "Zr", "Zr", "Zr", "Zr", "Zr", "Zr", "N", "N", "N", "N", "N", "N", "N", "N", "Zr", "Zr", "Zr", "Zr", "Zr", "Zr", "Zr", "Zr", "N", "N", "N", "N", "N", "N", "N", "N", "Zr", "Zr", "Zr", "Zr", "Zr", "Zr", "Zr", "Zr", "N", "N", "N", "N", "N", "N", "N", "N", "Zr", "Zr", "Zr", "Zr", "Zr", "Zr", "Zr", "Zr", "N", "N", "N", "N", "N", "N", "N", "N"], "positions_A": [[-11.281, 5.42, 18.413], [-11.283, 7.607, 19.92], [-9.436, 6.5, 16.788], [-7.526, 5.422, 18.396], [-7.534, 7.596, 19.924], [-5.695, 6.515, 16.776], [-9.401, 8.679, 18.378], [-9.395, 10.836, 19.93], [-7.483, 9.769, 16.776], [-3.776, 5.427, 18.379], [-3.782, 7.585, 19.931], [-1.92, 6.522, 16.781], [-5.65, 8.674, 18.394], [-5.641, 10.846, 19.925], [-3.739, 9.754, 16.788], [-0.018, 5.428, 18.372], [-0.018, 7.578, 19.932], [1.88, 6.523, 16.782], [-1.896, 8.671, 18.412], [-1.892, 10.858, 19.921], [-0.018, 9.744, 16.794], [0.001, 0.0, 13.876], [-3.254, -0.001, 13.888], [-6.53, -0.001, 13.899], [-9.828, -0.001, 13.906], [-0.001, 3.251, 13.909], [-3.312, 3.25, 13.906], [-6.61, 3.25, 13.898], [-9.885, 3.25, 13.886], [-11.496, -1.615, 13.898], [-1.64, 1.637, 13.898], [-4.925, 1.63, 13.902], [-8.21, 1.618, 13.905], [-11.496, 1.614, 13.901], [-1.641, 4.865, 13.901], [-4.926, 4.87, 13.904], [-8.211, -1.621, 13.902], [-11.498, 1.626, 11.614], [-1.643, 4.877, 11.614], [-4.928, 4.877, 11.614], [-8.213, -1.626, 11.614], [-11.498, -1.626, 11.614], [-1.643, 1.626, 11.614], [-4.928, 1.626, 11.614], [-8.213, 1.626, 11.614], [-9.856, 3.252, 11.718], [-13.141, 3.252, 11.718], [-3.285, 0.0, 11.718], [-6.57, 0.0, 11.718], [-9.856, 0.0, 11.718], [-13.141, 0.0, 11.718], [-3.285, 3.252, 11.718], [-6.57, 3.252, 11.718], [-9.856, 0.0, 9.383], [-13.141, 0.0, 9.383], [-3.285, 3.252, 9.383], [-6.57, 3.252, 9.383], [-9.856, 3.252, 9.383], [-13.141, 3.252, 9.383], [-3.285, 0.0, 9.383], [-6.57, 0.0, 9.383], [-8.213, 1.626, 9.312], [-11.498, 1.626, 9.312], [-1.643, 4.877, 9.312], [-4.928, 4.877, 9.312], [-8.213, -1.626, 9.312], [-11.498, -1.626, 9.312], [-1.643, 1.626, 9.312], [-4.928, 1.626, 9.312], [-8.213, -1.626, 7.187], [-11.498, -1.626, 7.187], [-1.643, 1.626, 7.187], [-4.928, 1.626, 7.187], [-8.213, 1.626, 7.187], [-11.498, 1.626, 7.187], [-1.643, 4.877, 7.187], [-4.928, 4.877, 7.187], [-6.57, 0.0, 7.0], [-9.856, 0.0, 7.0], [0.0, 3.252, 7.0], [-3.285, 3.252, 7.0], [-6.57, 3.252, 7.0], [-9.856, 3.252, 7.0], [0.0, 6.503, 7.0], [-3.285, 0.0, 7.0]]}, "structure_after_dft": {"cell_A": [[-0.0, 6.503, 0.0], [-13.141, -3.251, 0.0], [0.0, 0.0, 26.932]], "symbols": ["Hf", "Se", "Se", "Hf", "Se", "Se", "Hf", "Se", "Se", "Hf", "Se", "Se", "Hf", "Se", "Se", "Hf", "Se", "Se", "Hf", "Se", "Se", "Zr", "Zr", "Zr", "Zr", "Zr", "Zr", "Zr", "Zr", "N", "N", "N", "N", "N", "N", "N", "N", "Zr", "Zr", "Zr", "Zr", "Zr", "Zr", "Zr", "Zr", "N", "N", "N", "N", "N", "N", "N", "N", "Zr", "Zr", "Zr", "Zr", "Zr", "Zr", "Zr", "Zr", "N", "N", "N", "N", "N", "N", "N", "N", "Zr", "Zr", "Zr", "Zr", "Zr", "Zr", "Zr", "Zr", "N", "N", "N", "N", "N", "N", "N", "N"], "positions_A": [[-11.274, 5.418, 18.348], [-11.292, 7.614, 19.836], [-9.412, 6.494, 16.723], [-7.515, 5.422, 18.341], [-7.544, 7.604, 19.858], [-5.673, 6.519, 16.706], [-9.409, 8.679, 18.3], [-9.399, 10.837, 19.861], [-7.499, 9.773, 16.704], [-3.764, 5.427, 18.303], [-3.78, 7.587, 19.861], [-1.911, 6.538, 16.671], [-5.659, 8.674, 18.339], [-5.634, 10.854, 19.86], [-3.761, 9.747, 16.722], [-0.016, 5.43, 18.272], [-0.019, 7.577, 19.851], [1.877, 6.539, 16.67], [-1.9, 8.67, 18.348], [-1.884, 10.866, 19.838], [-0.016, 9.732, 16.724], [0.0, -0.001, 13.927], [-3.27, 0.0, 13.93], [-6.556, 0.002, 13.93], [-9.849, 0.003, 13.926], [0.0, 3.254, 13.922], [-3.292, 3.255, 13.926], [-6.585, 3.254, 13.93], [-9.871, 3.252, 13.93], [-11.5, -1.603, 13.86], [-1.642, 1.648, 13.86], [-4.928, 1.634, 13.867], [-8.214, 1.619, 13.869], [-11.499, 1.608, 13.865], [-1.641, 4.859, 13.865], [-4.926, 4.871, 13.868], [-8.214, -1.617, 13.866], [-11.498, 1.626, 11.616], [-1.643, 4.877, 11.616], [-4.928, 4.877, 11.616], [-8.213, -1.626, 11.616], [-11.498, -1.626, 11.616], [-1.643, 1.626, 11.616], [-4.928, 1.626, 11.616], [-8.213, 1.626, 11.616], [-9.856, 3.252, 11.771], [-13.141, 3.252, 11.771], [-3.285, 0.0, 11.771], [-6.57, 0.0, 11.771], [-9.856, 0.0, 11.771], [-13.141, 0.0, 11.771], [-3.285, 3.252, 11.771], [-6.57, 3.252, 11.771], [-9.856, 0.0, 9.442], [-13.141, 0.0, 9.442], [-3.285, 3.252, 9.442], [-6.57, 3.252, 9.442], [-9.856, 3.252, 9.442], [-13.141, 3.252, 9.442], [-3.285, 0.0, 9.442], [-6.57, 0.0, 9.442], [-8.213, 1.626, 9.317], [-11.498, 1.626, 9.317], [-1.643, 4.877, 9.317], [-4.928, 4.877, 9.317], [-8.213, -1.626, 9.317], [-11.498, -1.626, 9.317], [-1.643, 1.626, 9.317], [-4.928, 1.626, 9.317], [-8.213, -1.626, 7.226], [-11.498, -1.626, 7.226], [-1.643, 1.626, 7.226], [-4.928, 1.626, 7.226], [-8.213, 1.626, 7.226], [-11.498, 1.626, 7.226], [-1.643, 4.877, 7.226], [-4.928, 4.877, 7.226], [-6.57, 0.0, 7.08], [-9.856, 0.0, 7.08], [0.0, 3.252, 7.08], [-3.285, 3.252, 7.08], [-6.57, 3.252, 7.08], [-9.856, 3.252, 7.08], [0.0, 6.503, 7.08], [-3.285, 0.0, 7.08]]}}, {"contact_thickness": "5 planes", "contact_strains": [0.0151, 0.0046], "area_A2": 85.45, "weight": 0.5, "values": {"electron_barrier_eV": 0.141, "hole_barrier_eV": 0.996, "work_function_of_slab_underside_eV": 2.244, "vacuum_level_change_on_adding_sheet_eV": 2.51, "rigid_work_of_separation_J_per_m2": 1.41, "spacing_between_outer_planes_A": 2.83}, "largest_force_eV_per_A": 0.019, "structure_from_learned_potential": {"cell_A": [[-0.0, 6.503, 0.0], [-13.141, -3.251, 0.0], [0.0, 0.0, 29.233]], "symbols": ["Hf", "Se", "Se", "Hf", "Se", "Se", "Hf", "Se", "Se", "Hf", "Se", "Se", "Hf", "Se", "Se", "Hf", "Se", "Se", "Hf", "Se", "Se", "Zr", "Zr", "Zr", "Zr", "Zr", "Zr", "Zr", "Zr", "N", "N", "N", "N", "N", "N", "N", "N", "Zr", "Zr", "Zr", "Zr", "Zr", "Zr", "Zr", "Zr", "N", "N", "N", "N", "N", "N", "N", "N", "Zr", "Zr", "Zr", "Zr", "Zr", "Zr", "Zr", "Zr", "N", "N", "N", "N", "N", "N", "N", "N", "Zr", "Zr", "Zr", "Zr", "Zr", "Zr", "Zr", "Zr", "N", "N", "N", "N", "N", "N", "N", "N", "Zr", "Zr", "Zr", "Zr", "Zr", "Zr", "Zr", "Zr", "N", "N", "N", "N", "N", "N", "N", "N"], "positions_A": [[-11.721, 5.423, 20.714], [-11.717, 7.611, 22.22], [-9.845, 6.495, 19.095], [-7.965, 5.423, 20.713], [-7.968, 7.61, 22.221], [-6.124, 6.504, 19.088], [-9.842, 8.683, 20.671], [-9.842, 10.833, 22.233], [-7.942, 9.778, 19.083], [-4.212, 5.426, 20.694], [-4.219, 7.598, 22.225], [-2.38, 6.519, 19.076], [-6.085, 8.682, 20.678], [-6.079, 10.839, 22.23], [-4.166, 9.771, 19.077], [-0.461, 5.431, 20.678], [-0.466, 7.587, 22.231], [1.398, 6.526, 19.084], [-2.335, 8.677, 20.697], [-2.326, 10.851, 22.225], [-0.426, 9.756, 19.09], [0.029, -0.001, 16.184], [-3.244, -0.001, 16.197], [-6.541, -0.001, 16.205], [-9.853, 0.0, 16.209], [-0.025, 3.25, 16.206], [-3.324, 3.25, 16.198], [-6.6, 3.25, 16.185], [-9.857, 3.252, 16.173], [-11.496, -1.614, 16.203], [-1.64, 1.63, 16.207], [-4.925, 1.619, 16.21], [-8.21, 1.614, 16.206], [-11.496, 1.614, 16.205], [-1.64, 4.87, 16.209], [-4.925, 4.881, 16.207], [-8.211, -1.614, 16.203], [-11.498, 1.626, 13.93], [-1.643, 4.877, 13.93], [-4.928, 4.877, 13.93], [-8.213, -1.626, 13.93], [-11.498, -1.626, 13.93], [-1.643, 1.626, 13.93], [-4.928, 1.626, 13.93], [-8.213, 1.626, 13.93], [-9.856, 3.252, 13.989], [-13.141, 3.252, 13.989], [-3.285, 0.0, 13.989], [-6.57, 0.0, 13.989], [-9.856, 0.0, 13.989], [-13.141, 0.0, 13.989], [-3.285, 3.252, 13.989], [-6.57, 3.252, 13.989], [-9.856, 0.0, 11.648], [-13.141, 0.0, 11.648], [-3.285, 3.252, 11.648], [-6.57, 3.252, 11.648], [-9.856, 3.252, 11.648], [-13.141, 3.252, 11.648], [-3.285, 0.0, 11.648], [-6.57, 0.0, 11.648], [-8.213, 1.626, 11.65], [-11.498, 1.626, 11.65], [-1.643, 4.877, 11.65], [-4.928, 4.877, 11.65], [-8.213, -1.626, 11.65], [-11.498, -1.626, 11.65], [-1.643, 1.626, 11.65], [-4.928, 1.626, 11.65], [-8.213, -1.626, 9.379], [-11.498, -1.626, 9.379], [-1.643, 1.626, 9.379], [-4.928, 1.626, 9.379], [-8.213, 1.626, 9.379], [-11.498, 1.626, 9.379], [-1.643, 4.877, 9.379], [-4.928, 4.877, 9.379], [-6.57, 0.0, 9.342], [-9.856, 0.0, 9.342], [0.0, 3.252, 9.342], [-3.285, 3.252, 9.342], [-6.57, 3.252, 9.342], [-9.856, 3.252, 9.342], [0.0, 6.503, 9.342], [-3.285, 0.0, 9.342], [-6.57, 3.252, 7.193], [-9.856, 3.252, 7.193], [0.0, 0.0, 7.193], [-3.285, 0.0, 7.193], [-6.57, 0.0, 7.193], [-9.856, 0.0, 7.193], [0.0, 3.252, 7.193], [-3.285, 3.252, 7.193], [-4.928, 4.877, 7.0], [-8.213, -1.626, 7.0], [-11.498, -1.626, 7.0], [-1.643, 1.626, 7.0], [-4.928, 1.626, 7.0], [-8.213, 1.626, 7.0], [-11.498, 1.626, 7.0], [-1.643, 4.877, 7.0]]}, "structure_after_dft": {"cell_A": [[-0.0, 6.503, 0.0], [-13.141, -3.251, 0.0], [0.0, 0.0, 29.233]], "symbols": ["Hf", "Se", "Se", "Hf", "Se", "Se", "Hf", "Se", "Se", "Hf", "Se", "Se", "Hf", "Se", "Se", "Hf", "Se", "Se", "Hf", "Se", "Se", "Zr", "Zr", "Zr", "Zr", "Zr", "Zr", "Zr", "Zr", "N", "N", "N", "N", "N", "N", "N", "N", "Zr", "Zr", "Zr", "Zr", "Zr", "Zr", "Zr", "Zr", "N", "N", "N", "N", "N", "N", "N", "N", "Zr", "Zr", "Zr", "Zr", "Zr", "Zr", "Zr", "Zr", "N", "N", "N", "N", "N", "N", "N", "N", "Zr", "Zr", "Zr", "Zr", "Zr", "Zr", "Zr", "Zr", "N", "N", "N", "N", "N", "N", "N", "N", "Zr", "Zr", "Zr", "Zr", "Zr", "Zr", "Zr", "Zr", "N", "N", "N", "N", "N", "N", "N", "N"], "positions_A": [[-11.725, 5.425, 20.655], [-11.71, 7.616, 22.153], [-9.842, 6.497, 19.034], [-7.959, 5.425, 20.655], [-7.978, 7.615, 22.154], [-6.104, 6.508, 19.036], [-9.842, 8.689, 20.588], [-9.844, 10.836, 22.164], [-7.938, 9.791, 18.999], [-4.202, 5.426, 20.652], [-4.226, 7.605, 22.175], [-2.37, 6.526, 19.026], [-6.092, 8.684, 20.62], [-6.084, 10.844, 22.177], [-4.173, 9.777, 19.027], [-0.451, 5.433, 20.617], [-0.462, 7.592, 22.176], [1.398, 6.54, 18.998], [-2.341, 8.678, 20.652], [-2.319, 10.857, 22.174], [-0.44, 9.759, 19.036], [0.032, -0.001, 16.191], [-3.248, 0.001, 16.2], [-6.548, 0.001, 16.201], [-9.855, 0.001, 16.199], [-0.021, 3.252, 16.201], [-3.322, 3.252, 16.201], [-6.604, 3.251, 16.192], [-9.857, 3.25, 16.182], [-11.496, -1.609, 16.184], [-1.641, 1.632, 16.19], [-4.93, 1.622, 16.192], [-8.215, 1.613, 16.189], [-11.497, 1.612, 16.189], [-1.641, 4.873, 16.191], [-4.929, 4.884, 16.19], [-8.215, -1.609, 16.184], [-11.498, 1.626, 13.939], [-1.643, 4.877, 13.939], [-4.928, 4.877, 13.939], [-8.213, -1.626, 13.939], [-11.498, -1.626, 13.939], [-1.643, 1.626, 13.939], [-4.928, 1.626, 13.939], [-8.213, 1.626, 13.939], [-9.856, 3.252, 13.976], [-13.141, 3.252, 13.976], [-3.285, 0.0, 13.976], [-6.57, 0.0, 13.976], [-9.856, 0.0, 13.976], [-13.141, 0.0, 13.976], [-3.285, 3.252, 13.976], [-6.57, 3.252, 13.976], [-9.856, 0.0, 11.661], [-13.141, 0.0, 11.661], [-3.285, 3.252, 11.661], [-6.57, 3.252, 11.661], [-9.856, 3.252, 11.661], [-13.141, 3.252, 11.661], [-3.285, 0.0, 11.661], [-6.57, 0.0, 11.661], [-8.213, 1.626, 11.662], [-11.498, 1.626, 11.662], [-1.643, 4.877, 11.662], [-4.928, 4.877, 11.662], [-8.213, -1.626, 11.662], [-11.498, -1.626, 11.662], [-1.643, 1.626, 11.662], [-4.928, 1.626, 11.662], [-8.213, -1.626, 9.391], [-11.498, -1.626, 9.391], [-1.643, 1.626, 9.391], [-4.928, 1.626, 9.391], [-8.213, 1.626, 9.391], [-11.498, 1.626, 9.391], [-1.643, 4.877, 9.391], [-4.928, 4.877, 9.391], [-6.57, 0.0, 9.377], [-9.856, 0.0, 9.377], [0.0, 3.252, 9.377], [-3.285, 3.252, 9.377], [-6.57, 3.252, 9.377], [-9.856, 3.252, 9.377], [0.0, 6.503, 9.377], [-3.285, 0.0, 9.377], [-6.57, 3.252, 7.217], [-9.856, 3.252, 7.217], [0.0, 0.0, 7.217], [-3.285, 0.0, 7.217], [-6.57, 0.0, 7.217], [-9.856, 0.0, 7.217], [0.0, 3.252, 7.217], [-3.285, 3.252, 7.217], [-4.928, 4.877, 7.054], [-8.213, -1.626, 7.054], [-11.498, -1.626, 7.054], [-1.643, 1.626, 7.054], [-4.928, 1.626, 7.054], [-8.213, 1.626, 7.054], [-11.498, 1.626, 7.054], [-1.643, 4.877, 7.054]]}}], "notes_on_the_results": {"notes": ["in the slab's own method the sheet's conduction edge lies at −0.04 eV from the Fermi level, so with 0.1 eV of smearing electrons enter that band and hold the Fermi level there; the electron barrier uses HSE06's edge with its spin–orbit shift, which lies at +0.17 eV from that one", "the sheet is chemically bound, by over 1 J/m², so mixed states may lie in its gap, and the barriers only say where the free sheet's edges would lie"]}, "run_times": ["starting structure from the learned potential PET-MAD, 2 runs (85 to 101 atoms): 45 to 48 s each on 16 vCPUs (AMD EPYC).", "r²SCAN+rVV10 relaxation in our DFT code (85 atoms): 441 s on 16 vCPUs (AMD EPYC).", "r²SCAN+rVV10 single point in our DFT code, 2 runs (85 to 101 atoms): 140 to 372 s each on 60 vCPUs (AMD EPYC, Intel Xeon).", "r²SCAN+rVV10 single points on the whole and its two parts in our DFT code (85 atoms): 268 s on 16 vCPUs (AMD EPYC).", "r²SCAN+rVV10 relaxation in our DFT code (101 atoms): 294 s on 60 vCPUs (Intel Xeon).", "r²SCAN+rVV10 single points on the whole and its two parts in our DFT code (101 atoms): 227 s on 60 vCPUs (Intel Xeon)."]}